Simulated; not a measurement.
{"formula": "CaPb2Br6", "space_group": "R-3m", "property": "relaxed structure and formation energy", "method": {"name": "r²SCAN+rVV10", "program": "dft", "known_error": "On layered crystals in our tests, it missed measured formation enthalpies by 0.08 eV per atom and volumes by 1.9% on average. Its competing phases and elements may have used any of our builds. Put on one zero, their energies agreed within 0.13 meV per atom in nine of ten, but about one magnetic run in fifty ended in another state."}, "notes": ["The values with spin–orbit coupling rest on a further run, with no atom moved. All the others leave it out. In our tests on four compounds of Pb, formation energies lay 0.12 eV per atom below measured enthalpies on average without the coupling, and 0.03 below with it.", "The hull is built from a list of measured and predicted phases of these elements, in the same method. Most of those were relaxed by a learned potential and then loosely by DFT, which in a few left the potential's cell as it was.", "Without spin–orbit coupling, which lowers free atoms of Tl, Pb, Bi and Po, the cohesive energy is too high.", "A label such as Br1 counts that element's sites, in the structure's order.", "Through its 6 Br, Ca shares edges with 6 Ca. Through its 6 Br, Pb shares edges with 6 Pb.", "The formation energy is relative to fcc Ca, fcc Pb and solid Br₂.", "Without spin–orbit coupling, the gap in r²SCAN+rVV10 of a halide of Tl or Pb is typically about 10% too narrow.", "With spin–orbit coupling a gap in r²SCAN+rVV10 is usually too narrow, so it needn't be nearer the real one than the gap without."], "structure": {"cell": {"a": 4.336, "c": 56.617}, "sites": [["Ca", "3a", 0, 0, 0], ["Pb", "6c", 0, 0, 0.4435], ["Br", "6c", 0, 0, 0.0799], ["Br", "6c", 0, 0, 0.1929], ["Br", "6c", 0, 0, 0.3068]], "relaxed_in": "r²SCAN+rVV10", "before_relaxation": {"source": "a calculated one, made by putting other elements into a structure from the Materials Project or the Crystallography Open Database and relaxing it with the learned potential PET-OMat", "space_group": "R-3m", "cell": {"a": 4.426, "c": 62.883}, "sites": [["Ca", "3a", 0, 0, 0], ["Pb", "6c", 0, 0, 0.4439], ["Br", "6c", 0, 0, 0.0834], ["Br", "6c", 0, 0, 0.1958], ["Br", "6c", 0, 0, 0.3096]]}}, "values": {"formation_energy_eV_per_atom": -1.439, "energy_above_hull_meV_per_atom": 31, "cohesive_energy_eV_per_atom": 3.36, "band_gap_eV": 3.03, "gap_is_direct": true, "least_direct_gap_eV": 3.03, "density_g_per_cm3": 5.05, "volume_Å3_per_atom": 34.14, "magnetic_order": "none", "formation_energy_with_spin_orbit_eV_per_atom": -1.375, "band_gap_with_spin_orbit_eV": 2.47, "least_direct_gap_with_spin_orbit_eV": 2.47, "dimensions_of_bonding": 2, "is_polar": false, "nearest_neighbours_Å": {"Ca–Br": 2.92, "Pb–Br": 3.03}, "neighbours": {"Ca": "6 Br at 2.92 Å [CaBr₆ octahedron, angles 84 to 96°]", "Pb": "6 Br at 3.03 Å [PbBr₆ octahedron]", "Br1": "3 Pb at 3.03 Å", "Br2": "3 Pb at 3.03 Å", "Br3": "3 Ca at 2.92 Å"}, "lowest_mixture_of_other_formulas": [{"formula": "PbBr2", "space_group": "Pnma", "share_of_atoms": 0.667, "formation_energy_eV_per_atom": -1.055, "structure_is_from": "the Materials Project"}, {"formula": "CaBr2", "space_group": "R-3m", "share_of_atoms": 0.333, "formation_energy_eV_per_atom": -2.298, "structure_is_from": "Alexandria"}], "energy_above_that_mixture_meV_per_atom": 31}, "notes_on_the_results": {"notes": ["DFT reaches this structure both by itself and after a learned potential has taken the relaxation's first steps. No distortion of lower symmetry was looked for, except any that an order of spins or orbitals brings, so the crystal may be unstable against one.", "The strongest bonds, judged by their lengths, form layers, and the shortest contact between those is Br–Br at 3.88 Å.", "Another structure of this formula, one from Alexandria in space group C2/m, lies 18 meV per atom below the crystal. That structure has a formation energy of −1.457 eV per atom and 33.3 Å³ per atom, and is listed with 9 atoms in its primitive cell. On its own mesh of k-points, that structure's gap is 3.6 eV in r²SCAN+rVV10.", "The CaBr₂ in the mixture lies 7 meV per atom below a measured form, which is in space group Pnnm (COD 4031227).", "No moments survive from a start with parallel spins.", "The band gap is direct, at Γ."]}, "run_times": {"relaxation_and_ground_state": ["r²SCAN+rVV10 single point, 3 runs (9 atoms): from 3 s (25 k-points) to 8 s (49 k-points, spin-polarised) on 4 vCPUs (AMD EPYC), summing to 18 s.", "r²SCAN+rVV10 relaxation, 3 runs (9 atoms): from 6 s (25 k-points, 4 steps) to 7 s (25 k-points, 5 steps) on 4 vCPUs, summing to 20 s.", "r²SCAN+rVV10 relaxation (9 atoms, 169 k-points, 2 steps): 7 s on 16 vCPUs (Intel Xeon).", "r²SCAN+rVV10 single point with band energies, 2 runs (9 atoms, 49 k-points): 3 s (bands at 3 k-points) and 9 s (bands at 28 k-points) on 4 vCPUs.", "r²SCAN+rVV10+SOC single point with band energies, 2 runs (9 atoms, 25 k-points): 4 s (bands at 10 k-points) and 5 s (with a search for the band edges over many further k-points) on 16 vCPUs (AMD EPYC).", "Together these used 7.6 vCPU-minutes."]}}